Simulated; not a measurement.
{"formula": "La2Pd3ZnSb4", "space_group": "P-4m2", "property": "plasma frequency and Fermi velocity", "method": {"name": "r²SCAN", "program": "The DFT code and BoltzTraP2 26.3.1", "known_error": "In our tests on 28 metals, its plasma frequencies missed the measured ones by 13% in the median and were mostly too high, most of all in the magnets Fe and FeSn, at 1.7 and 2.6 times the measured."}, "notes": ["BoltzTraP2 interpolated the bands from 3915 irreducible k-points. The sums over the Fermi surface are at 300 K, without spin–orbit coupling. The plasma frequency is Drude's, unscreened. All electrons are taken to have one mean free path λ, which isn't calculated. Correlations that make electrons heavier are left out."], "structure": {"cell": {"a": 4.556, "c": 11.14}, "sites": [["La", "2g", 0, 0.5, 0.2443], ["Pd", "1a", 0, 0, 0], ["Pd", "2g", 0, 0.5, 0.6323], ["Zn", "1b", 0.5, 0.5, 0], ["Sb", "1c", 0.5, 0.5, 0.5], ["Sb", "1d", 0, 0, 0.5], ["Sb", "2g", 0, 0.5, 0.8658]], "relaxed_in": "r²SCAN", "starting_structure": "a calculated one from the Alexandria database"}, "values": {"plasma_frequency_eV": 3.06, "rms_fermi_velocity_1e5_m_per_s": 5.51, "resistivity_times_mean_free_path_1e-16_ohm_m2": 33.0, "lowest_plasma_frequency_eV": 1.46, "highest_plasma_frequency_eV": 3.6, "resistivity_times_mean_free_path_along_best_axis_1e-16_ohm_m2": 24.9, "resistivity_times_mean_free_path_along_worst_axis_1e-16_ohm_m2": 94.2}, "ground_state": {"method": "r²SCAN", "program": "dft", "energy_above_hull_meV_per_atom": 69, "magnetic_order": "none"}, "notes_on_the_results": {"notes": ["The plasma frequency is 3.60 eV in the ab plane and 1.46 along c, with a root mean square of 3.06. On their own k-mesh, these sums have 0.27 states per eV and atom at the Fermi level.", "The resistivity times λ is 24.9 × 10⁻¹⁶ Ω m² in the ab plane and 94.2 along c, with a harmonic mean of 33.0."]}, "run_times": {"this_property": ["r²SCAN single point with band energies (10 atoms, 196 k-points, bands at 40 k-points): 24 s on 4 vCPUs (AMD EPYC).", "r²SCAN single point with band energies, 12 runs (10 atoms, 196 k-points): from 19 s (bands at 98 k-points) to 69 s (bands at 1,305 k-points) on 16 vCPUs (AMD EPYC), summing to 8.5 min.", "BoltzTraP2, band interpolation and Boltzmann transport, 5 runs (10 atoms, 5 bands): from 3 s (40 irreducible k-points) to 14 s (1,440 irreducible k-points) on 4 vCPUs (Intel Xeon), summing to 29 s.", "BoltzTraP2, band interpolation and Boltzmann transport (10 atoms, 5 bands, 3,915 irreducible k-points): 71 s on 32 vCPUs (Intel Xeon).", "Together these used 3.0 vCPU-hours."]}}